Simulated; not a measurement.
{"formula": "Sc6Au5", "space_group": "Immm", "property": "Bader charges", "method": {"name": "r²SCAN, with Bader's analysis of the density", "program": "our DFT code", "known_error": "In our tests on over 100 crystals, our DFT code's and VASP's mean charges of an element differed by 0.01 e in the median, and by about 0.3 e at most, in perchlorates, where our DFT code's match a calculation with all the electrons."}, "notes": ["Sites are numbered by element in the order of the structure's list, and are given only where an element's atoms differ by 0.05 e or more.", "A Bader charge is not an oxidation state: in a salt it's usually smaller, and in an alloy it also counts how the atoms share the space.", "Our own script averages the atoms' charges, and gives any maximum of the density on a bond between two like atoms of a non-metal or metalloid to those atoms.", "Electrons between the atoms, as in an electride, count as an atom's unless the density has a maximum there.", "The values leave out spin–orbit coupling."], "values": {"mean_charges_e": {"Sc": 1.61, "Au": -1.93}, "charges_of_unlike_sites_e": {"Au1": -2.25, "Au2": -1.65, "Au3": -2.06}, "mean_basin_volumes_Å3": {"Sc": 11.9, "Au": 31.0}}, "structure": {"cell": {"a": 4.71, "b": 6.777, "c": 14.178}, "sites": [["Sc", "4g", 0, 0.2536, 0], ["Sc", "8l", 0, 0.2487, 0.3382], ["Au", "2b", 0, 0.5, 0.5], ["Au", "4i", 0, 0, 0.1761], ["Au", "4j", 0.5, 0, 0.3354]], "relaxed_in": "r²SCAN", "starting_structure": "a calculated one from the Alexandria database"}, "ground_state": {"method": "r²SCAN", "program": "our DFT code", "energy_above_hull_meV_per_atom": 71, "magnetic_order": "none"}, "run_times": {"this_property": ["Our DFT code, r²SCAN single point with Bader charges (11 atoms, 432 k-points): 12 s on 16 vCPUs (AMD EPYC)."]}}